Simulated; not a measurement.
{"formula": "Ga(NH3)F3", "space_group": "Aem2", "property": "a calculation that gave no result", "of": {"calculation": "a switching path"}, "method": {"name": "a switching path, for the crystal as relaxed in r²SCAN+rVV10", "program": "The DFT code for the ground state"}, "notes": ["The remaining notes are on the crystal's structure and ground state.", "The gap in r²SCAN+rVV10 is typically 20 to 30% too narrow, by our tests."], "structure": {"cell": {"a": 5.416, "b": 5.428, "c": 9.566}, "sites": [["Ga", "4c", 0.2514, 0.25, 0], ["N", "4c", 0.2022, 0.25, 0.2038], ["H", "4c", 0.0198, 0.25, 0.2319], ["H", "8d", 0.2813, 0.0981, 0.2481], ["F", "4a", 0, 0, 0.4765], ["F", "4b", 0.5, 0, 0.0175], ["F", "4c", 0.2951, 0.25, 0.8087]], "relaxed_in": "r²SCAN+rVV10", "starting_structure": "a measured one from the Crystallography Open Database"}, "ground_state": {"method": "r²SCAN+rVV10", "program": "dft", "energy_above_hull_meV_per_atom": 0, "magnetic_order": "none"}, "notes_on_the_results": {"notes": ["The polarisation would be the change from a reference, a non-polar structure halfway to the reversed crystal, and each one that DFT was given couldn't be relaxed, or changed too far as it relaxed. The search found only far references, which take a large shear, or a shift of over 1.2 Å for some atom or 0.56 Å as a root mean square. A real crystal may well not switch by so long a route. Of three far references that were found, DFT was given only the one that a learned potential, PET-OMat, chose after relaxing each itself. No value here is the potential's."]}, "run_times": {"this_calculation": ["The learned potential PET-OMat, screening of polarisation-switching paths (16 atoms, 3 paths): 19 s on 4 vCPUs (AMD EPYC).", "r²SCAN+rVV10 relaxation, 3 runs (16 atoms): from 4 s (64 k-points, 2 steps) to 12 s (90 k-points, 17 steps) on 16 vCPUs (AMD EPYC), summing to 22 s.", "Together these used 7.1 vCPU-minutes."]}}